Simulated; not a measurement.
{"formula": "Ba3MgMo2O9", "space_group": "C2", "property": "effective masses", "method": {"name": "r²SCAN+U without spin–orbit coupling or phonons, as the bare bands' conductivity masses, averaged over each edge's carriers at 300 K", "program": "The DFT code and BoltzTraP2 26.3.1"}, "notes": ["A carrier's mass is the harmonic mean over directions.", "The distance to the next band is the least at one k-point, among the states within 0.1 eV of the edge.", "The moments are held in their order, which a real crystal may have lost at 300 K. Another order, even of nearly the same energy, can halve or double a heavy mass.", "Values are capped at 50 mₑ. A heavier mass is only rough, and the interpolation's noise can make it far too light.", "These masses can depend strongly on the U, and with the same U two codes differed by a quarter in one of our tests. Real carriers in such a crystal may hop as small polarons, which are left out.", "The remaining notes are on the crystal's structure and ground state.", "The gap in r²SCAN+U may be too narrow, but a U on Mo or W can also open a gap in a crystal that is really a metal.", "r²SCAN+U can choose the wrong magnetic order, or give one to a crystal that really has none.", "A U can give moments to a compound with one d electron that really has none, as it does the metal SrVO₃, and VO₂, whose ions really pair.", "With a U, an order of the d orbitals can distort a crystal far more than it really does."], "caution": "Some of these results are doubtful; see the notes after them.", "values": {"electron_mass_mₑ": 1.8, "electron_masses_by_direction_mₑ": {"along b": 0.71, "at 20° from [101]": 4.4, "along [10−1]": "over 50"}, "electron_density_of_states_mass_mₑ": 4.4, "effective_density_of_conduction_states_at_300_K_per_cm3": 2.3e+20, "distance_to_the_next_conduction_band_of_its_spin_eV": 0.43, "hole_mass_mₑ": 3.5, "hole_masses_by_direction_mₑ": {"along b": 2.4, "along c": 3.3, "normal to the bc plane": 7.7}, "hole_density_of_states_mass_mₑ": 3.0, "effective_density_of_valence_states_at_300_K_per_cm3": 1.3e+20, "distance_to_the_next_valence_band_of_its_spin_eV": 0.08}, "structure": {"cell": {"a": 10.031, "b": 5.716, "c": 7.052, "beta": 90.93}, "sites": [["Ba", "2a", 0, 0, 0], ["Ba", "4c", 0.1665, 0.4946, 0.3361], ["Mg", "2b", 0, 0.9993, 0.5], ["Mo", "4c", 0.1658, 0.4945, 0.8248], ["O", "2a", 0, 0.4987, 0], ["O", "4c", 0.0862, 0.2519, 0.6735], ["O", "4c", 0.0877, 0.736, 0.681], ["O", "4c", 0.1726, 0.9913, 0.3285], ["O", "4c", 0.247, 0.2735, 0.0012]], "relaxed_in": "r²SCAN+U (U = 2.7 eV on Mo)", "starting_structure": "a calculated one from the Alexandria database"}, "ground_state": {"method": "r²SCAN+U", "program": "dft", "energy_above_hull_meV_per_atom": 12, "magnetic_order": "antiferromagnetic"}, "notes_on_the_results": {"notes": ["Electrons: 0.71 mₑ along b, 4.43 at 20° from [101] and 100 along [10−1], with a harmonic mean of 1.82. Their density-of-states mass, with all bands and valleys, is 4.41 mₑ. At the edge's own wavevector, the next band of its spin lies 0.60 eV higher. Among the states within 0.1 eV of the edge, that vertical distance falls to about 0.43 eV.", "The magnetic cell is twice as large as the crystal's primitive cell. That folds the bands, so the next band can be the same one, brought from another wavevector.", "The remaining notes are on the crystal's structure and ground state.", "The crystal's relaxation began in space group P-3m1 with 15 atoms in the primitive cell, and didn't keep that symmetry."], "on_the_method": {"known_error": "We have no test on magnets or on bands as narrow as its holes', whose masses depend strongly on the functional and the U, and whose real carriers often hop as small polarons."}}, "run_times": {"this_property": ["r²SCAN+U single point with band energies, 6 runs (30 atoms, 120 k-points, spin-polarised): from 43 s (bands at 1 k-point) to 5.0 min (bands at 320 k-points) on 16 vCPUs (AMD EPYC), summing to 18 min.", "BoltzTraP2, band interpolation and Boltzmann transport (30 atoms, 8 bands, 530 irreducible k-points): 4 s on 4 vCPUs (Intel Xeon).", "Together these used 4.9 vCPU-hours."]}}